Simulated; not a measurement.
{"formula": "KAg3Cl6", "space_group": "Cmmm", "property": "relaxed structure and formation energy", "method": {"name": "r²SCAN+rVV10", "program": "dft"}, "notes": ["A learned potential took the relaxation's first steps, and DFT finished it. No distortion of lower symmetry was looked for, except any that an order of spins or orbitals brings, so the crystal may be unstable against one.", "The hull is built from a list of measured and predicted phases of these elements, in the same method. Most of those were relaxed by a learned potential and then loosely by DFT, which in a few left the potential's cell as it was.", "In our tests the cohesive energies of 22 transition metals missed by 0.4 eV per atom on average, and a compound carries its elements' errors in proportion.", "The states at the Fermi level are averaged over about 0.1 eV.", "A label such as Ag1 counts that element's sites, in the structure's order.", "The formation energy is relative to bcc K, fcc Ag and Cl₂ molecules.", "Our list of phases has no other structure of this formula, so none was compared."], "caution": "Some of these results are doubtful; see the notes after them.", "structure": {"cell": {"a": 9.194, "b": 13.644, "c": 3.999}, "sites": [["K", "2a", 0, 0, 0], ["Ag", "2b", 0.5, 0, 0], ["Ag", "4f", 0.25, 0.25, 0.5], ["Cl", "4j", 0, 0.1783, 0.5], ["Cl", "8p", 0.1892, 0.3771, 0]], "relaxed_in": "r²SCAN+rVV10", "before_relaxation": {"source": "a calculated one from the Alexandria database", "space_group": "Cmmm", "cell": {"a": 9.257, "b": 13.59, "c": 4.302}, "sites": [["K", "2a", 0, 0, 0], ["Ag", "2b", 0.5, 0, 0], ["Ag", "4f", 0.25, 0.25, 0.5], ["Cl", "4j", 0, 0.1752, 0.5], ["Cl", "8p", 0.1885, 0.3745, 0]]}}, "values": {"formation_energy_eV_per_atom": -0.948, "energy_above_hull_meV_per_atom": 34, "cohesive_energy_eV_per_atom": 2.78, "band_gap_eV": 0.0, "states_at_fermi_level_per_eV_per_atom": 0.35, "unenhanced_sommerfeld_coefficient_mJ_per_K2_per_mol_of_atoms": 0.83, "density_g_per_cm3": 3.81, "volume_Å3_per_atom": 25.08, "magnetic_order": "none", "dimensions_of_bonding": 3, "is_polar": false, "nearest_neighbours_Å": {"Ag–Cl": 2.42, "K–Cl": 3.15}, "neighbours": {"K": "8 Cl (4 at 3.15 and 4 at 3.31 Å)", "Ag1": "4 Cl at 2.42 Å [AgCl₄ square]", "Ag2": "6 Cl (2 at 2.50 and 4 at 2.70 Å) [AgCl₆ octahedron, angles 85 to 95°]", "Cl1": "2 Ag at 2.50 Å (134° apart) and 2 K at 3.15 Å", "Cl2": "3 Ag (1 at 2.42 and 2 at 2.70 Å) and 1 K at 3.31 Å"}, "shortest_distances_of_other_pairs_Å": {"K–K": 4.0, "Ag–Ag": 4.0}, "lowest_mixture_of_other_formulas": [{"formula": "KAgCl3", "space_group": "Pnma", "share_of_atoms": 0.5, "formation_energy_eV_per_atom": -1.326, "structure_is_from": "Alexandria"}, {"formula": "Ag3Cl5", "space_group": "C2/m", "share_of_atoms": 0.267, "formation_energy_eV_per_atom": -0.621, "structure_is_by_analogy": true}, {"formula": "Ag3Cl4", "space_group": "P-1", "share_of_atoms": 0.233, "formation_energy_eV_per_atom": -0.66, "structure_is_by_analogy": true}], "energy_above_that_mixture_meV_per_atom": 34}, "notes_on_the_results": {"notes": ["Through its 4 Cl, Ag1 shares corners with 8 Ag (Ag–Cl–Ag 126°). Through its 6 Cl, Ag2 shares edges with 2 Ag, and corners with 6 Ag (Ag–Cl–Ag 126 to 134°). That count leaves out K.", "No lower state came from starting with parallel or opposed spins.", "By the formula's charges, there are holes on its Ag or its anions, which r²SCAN+rVV10 may spread too far. So the real crystal may have moments or a gap, as most other salts with such holes do in our calculations."], "on_the_method": {"known_error": "On compounds with a large volume per atom in our tests, it missed measured formation enthalpies by 0.06 eV per atom and volumes by 1.7% on average. Its competing phases and elements may have used any of our builds. Put on one zero, their energies agreed within 0.13 meV per atom in nine of ten, but about one magnetic run in fifty ended in another state."}}, "run_times": {"relaxation_and_ground_state": ["The learned potential PET-MAD, first guess at the structure, which DFT may not use (10 atoms): 20 s on 4 vCPUs (AMD EPYC).", "r²SCAN+rVV10 single point, 16 runs: from 8 s (10 atoms, 96 k-points, spin-polarised, light settings) to 1.9 min (20 atoms, 48 k-points, spin-polarised, light settings) on 4 vCPUs, summing to 7.4 min.", "r²SCAN+rVV10 relaxation (10 atoms, 144 k-points, spin-polarised, 7 steps): 24 s on 16 vCPUs (Intel Xeon).", "r²SCAN+rVV10 relaxation, 2 runs (10 atoms, 144 k-points): 29 s (2 steps) and 72 s (spin-polarised, 7 steps) on 4 vCPUs (Intel Xeon).", "r²SCAN+rVV10 single point with band energies (10 atoms, 168 k-points, bands at 167 k-points): 34 s on 4 vCPUs (AMD EPYC).", "Together these used 46 vCPU-minutes."]}}